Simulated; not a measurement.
{"formula": "Li2CdSnBr6", "space_group": "R3", "property": "electric field gradients and quadrupole couplings", "method": {"name": "r²SCAN+rVV10", "program": "dft", "known_error": "In our tests on 74 crystals, 83 quadrupole couplings of various elements lay typically 10% from the measured ones, and within 25% four times in five, though small ones can be far off."}, "notes": ["The gradients are for atoms at rest. Vzz is the tensor's principal value of largest size. A coupling is the size of eQVzz/h, for the isotope's tabulated quadrupole moment Q (Stone, IAEA, INDC(NDS)-0833, 2021). A site's number counts its element's sites in the structure's order.", "Spin–orbit coupling is left out, which can move the gradients at and beside Sn. In our tests it moved some heavy elements' by next to nothing, and Bi's in Bi₂Se₃ by over half.", "The remaining notes are on the crystal's structure and ground state.", "The gap of a halide in r²SCAN+rVV10 is typically 25 to 35% too narrow, by our tests."], "values": {"sites": {"Li1": {"Vzz_1e21_V_per_m2": 0.0}, "Li2": {"Vzz_1e21_V_per_m2": 0.014, "asymmetry": 0.0, "isotope": "7Li", "quadrupole_coupling_size_MHz": 0.014, "highest_NQR_line_MHz": 0.007}, "Cd": {"Vzz_1e21_V_per_m2": 0.89, "asymmetry": 0.0}, "Sn": {"Vzz_1e21_V_per_m2": 1.39, "asymmetry": 0.0}, "Br1": {"Vzz_1e21_V_per_m2": 17.8, "asymmetry": 0.51, "Vzz_axis": "at 65° to its shortest bond (to Li)", "isotope": "79Br", "quadrupole_coupling_size_MHz": 133, "highest_NQR_line_MHz": 69.2}, "Br2": {"Vzz_1e21_V_per_m2": 13.7, "asymmetry": 0.53, "Vzz_axis": "at 71° to its shortest bond (to Li)", "isotope": "79Br", "quadrupole_coupling_size_MHz": 102, "highest_NQR_line_MHz": 53.6}}}, "structure": {"cell": {"a": 6.984, "c": 19.13}, "sites": [["Li", "3a", 0, 0, 0], ["Li", "3a", 0, 0, 0.5014], ["Cd", "3a", 0, 0, 0.192], ["Sn", "3a", 0, 0, 0.6947], ["Br", "9b", 0.0028, 0.35, 0.2583], ["Br", "9b", 0.01, 0.628, 0.7621]], "relaxed_in": "r²SCAN+rVV10", "starting_structure": "a calculated one from the Alexandria database"}, "ground_state": {"method": "r²SCAN+rVV10", "program": "dft", "energy_above_hull_meV_per_atom": 40, "magnetic_order": "none"}, "notes_on_the_results": {"notes": ["By Löwdin's projections, Br1's p orbital along the axis of Vzz holds 1.77 electrons, and the two across it 1.91 each on average; Br2's p orbital along the axis of Vzz holds 1.76 electrons, and the two across it 1.90 each on average. These counts move charge from anions to cations, so they compare only between sites with like neighbours, and to about 0.03 electron. In our tests an imbalance of under 0.2 electron followed the gradient poorly.", "At Li1, Vzz is under 0.005 in size, and is counted as zero."]}, "run_times": {"this_property": ["r²SCAN+rVV10 single point with electric field gradients (10 atoms, 162 k-points): 47 s on 4 vCPUs (Intel Xeon).", "r²SCAN+rVV10 single point (10 atoms, 162 k-points): 54 s on 4 vCPUs (Intel Xeon).", "Together these used 6.7 vCPU-minutes."]}}